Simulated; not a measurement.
{"material": "amorphous Hf₀.₆Ti₀.₄O₁.₄₅N₀.₃₆ on GaN", "family": "amorphous insulators on GaN and silicon carbide", "design": {"channel": "GaN", "host": "Hf", "guest": "Ti", "share": 0.4, "nitrogen": 0.2}, "what": "one cell of amorphous Hf₀.₆Ti₀.₄O₁.₄₅N₀.₃₆", "formula": "Hf22Ti15N14O53", "method": "Quenched from the melt with the learned potential PET-MAD, which also gave the vibrations, and relaxed with its cell in r²SCAN (our DFT code). The gap with vibrations is from one snapshot, so its difference from the gap at rest is noisy. A gap is at Γ. It passes over one filled level for every 20 anions, and up to as many empty ones that are spread over fewer than ten atoms. The optical permittivity is from r²SCAN in VASP.", "check_against_measurements": {"summary": "Barriers for holes were compared with 18 photoemission values from three groups, mostly of simple oxides on GaN. A change of insulator within one group's values was 0.63 eV off, against 1.03 eV for predicting no change, but among the metal oxides alone it was hardly better than predicting no change. Barriers for electrons failed the same check (1.6 eV off, no better than no change), and oxynitrides, the interface's own dipole and the other properties are unchecked.", "properties": {"barrier for holes": {"bar": "missed, with an error in a change of 0.63 eV, where 0.5 was allowed and predicting no change gives 1.03", "least_change_taken_as_resolved": "0.65 eV"}}, "failed": {"barrier for electrons": "an error in a change of 1.63 eV, against a bar of 0.50 and 1.60 for predicting no change"}}, "known_limit": "Against 12 measured cases on GaN and SiC, ten of this method's conduction edges were within about 0.8 eV, as often high as low. MgO's was about 3 eV too low, and that of an oxide of Al and Ti 1.5 eV too high. So a change in the barrier for electrons between insulators was no better than predicting none.", "caveats": ["By our own rule, a cell is partly crystallised if its cations' strongest Bragg peak is over half a perfect crystal's. Glassy ones have 0.15 to 0.4 of it, and some lie between.", "The hybrid's gaps of these glasses can miss those of real films by about 2 eV either way. Silica's is 9.9 eV against a measured 8.9 (Afanas'ev and Stesmans, 2000), and MgO's barriers on GaN are 2.3 eV for holes and 0.1 for electrons, against a measured 1.2 and 2.8 (Supardan and colleagues, 2019)."], "quench_ps": 13.8, "partly_crystallised": false, "density_g_cm3": 7.052, "optical_permittivity_zz": 5.123, "gap_ev": {"r2scan": 2.951, "hse06": 3.985, "dielectric_dependent_pbe0": 4.269, "dielectric_dependent_pbe0_with_vibrations": 3.921}, "cations": {"Hf": {"anions_around": 6.273, "median_bond_angstrom": 2.121}, "Ti": {"anions_around": 5.067, "median_bond_angstrom": 1.939}}, "largest_force_left_ev_angstrom": 0.045, "structure_from_learned_potential": {"lattice_angstrom": [[11.023, 0.0, 0.0], [0.0, 11.023, 0.0], [0.0, 0.0, 11.023]], "sites_fractional": [["Hf", 0.5235, 0.8014, 0.5628], ["Hf", 0.9669, 0.091, 0.956], ["O", 0.821, 0.9401, 0.3062], ["O", 0.5073, 0.9629, 0.6877], ["O", 0.8305, 0.3, 0.2787], ["O", 0.6459, 0.9617, 0.4976], ["N", 0.168, 0.3243, 0.0881], ["Ti", 0.9249, 0.3343, 0.7797], ["O", 0.2392, 0.2697, 0.3557], ["Ti", 0.5899, 0.6679, 0.2414], ["Hf", 0.4713, 0.0873, 0.548], ["O", 0.2535, 0.8264, 0.2337], ["Ti", 0.2087, 0.8934, 0.5826], ["Ti", 0.8508, 0.846, 0.1465], ["Hf", 0.4434, 0.5807, 0.7444], ["Hf", 0.1166, 0.6059, 0.6975], ["O", 0.5467, 0.876, 0.9303], ["O", 0.2366, 0.534, 0.2377], ["O", 0.0299, 0.7233, 0.8125], ["N", 0.3628, 0.9174, 0.5051], ["O", 0.6297, 0.4804, 0.6551], ["Hf", 0.9447, 0.5995, 0.94], ["Ti", 0.8105, 0.0021, 0.5431], ["O", 0.9375, 0.9463, 0.8554], ["Ti", 0.8548, 0.1134, 0.2615], ["O", 0.4788, 0.9443, 0.1773], ["N", 0.2148, 0.9686, 0.7323], ["Ti", 0.5795, 0.1719, 0.0902], ["O", 0.4824, 0.0625, 0.3675], ["O", 0.4201, 0.7637, 0.7287], ["O", 0.0078, 0.1835, 0.7965], ["O", 0.617, 0.5633, 0.3707], ["O", 0.9105, 0.2095, 0.084], ["O", 0.8215, 0.7374, 0.0137], ["Hf", 0.5377, 0.4777, 0.0215], ["O", 0.036, 0.6547, 0.3256], ["Hf", 0.7818, 0.5853, 0.6121], ["Ti", 0.3707, 0.9267, 0.3338], ["O", 0.7837, 0.0729, 0.6856], ["O", 0.6903, 0.7275, 0.5694], ["N", 0.0277, 0.4689, 0.827], ["N", 0.7865, 0.3157, 0.8597], ["Ti", 0.667, 0.331, 0.7462], ["Hf", 0.6429, 0.0337, 0.7943], ["O", 0.9625, 0.6194, 0.5884], ["O", 0.3971, 0.0961, 0.8751], ["O", 0.6438, 0.1085, 0.957], ["Hf", 0.1942, 0.4459, 0.9369], ["O", 0.8629, 0.9904, 0.084], ["O", 0.9151, 0.8819, 0.6031], ["O", 0.6746, 0.1079, 0.2146], ["O", 0.3147, 0.8467, 0.9826], ["O", 0.1827, 0.7348, 0.5921], ["Hf", 0.1527, 0.1383, 0.6808], ["O", 0.0185, 0.822, 0.1611], ["Hf", 0.3685, 0.9175, 0.8232], ["Ti", 0.6915, 0.7257, 0.8896], ["O", 0.8378, 0.359, 0.6343], ["N", 0.1359, 0.0536, 0.0226], ["N", 0.845, 0.1311, 0.4384], ["Hf", 0.1534, 0.6769, 0.1879], ["O", 0.4659, 0.6298, 0.5606], ["N", 0.3168, 0.1879, 0.5946], ["Hf", 0.517, 0.4616, 0.4963], ["O", 0.6836, 0.8018, 0.1966], ["O", 0.4641, 0.6764, 0.135], ["O", 0.6436, 0.3229, 0.0899], ["O", 0.4935, 0.4302, 0.2103], ["O", 0.1459, 0.4852, 0.5467], ["Hf", 0.3197, 0.3795, 0.2166], ["Ti", 0.1378, 0.1453, 0.3967], ["Hf", 0.6737, 0.4065, 0.2655], ["Ti", 0.2651, 0.3636, 0.5202], ["O", 0.2475, 0.0398, 0.3071], ["N", 0.5722, 0.194, 0.6864], ["O", 0.674, 0.5581, 0.144], ["O", 0.1187, 0.0255, 0.5234], ["N", 0.5598, 0.6166, 0.893], ["N", 0.3859, 0.4156, 0.6367], ["O", 0.9248, 0.4832, 0.0825], ["O", 0.2694, 0.5637, 0.8017], ["O", 0.3593, 0.4584, 0.0209], ["Hf", 0.9947, 0.3457, 0.1657], ["Hf", 0.4033, 0.2701, 0.7537], ["Hf", 0.6311, 0.9511, 0.3069], ["Ti", 0.4557, 0.8287, 0.0589], ["N", 0.8074, 0.6428, 0.7949], ["O", 0.4107, 0.2109, 0.1106], ["O", 0.517, 0.8025, 0.3651], ["O", 0.8431, 0.4946, 0.4433], ["N", 0.236, 0.2793, 0.8396], ["O", 0.7251, 0.863, 0.7889], ["Hf", 0.8967, 0.3066, 0.4638], ["Hf", 0.1259, 0.9719, 0.1837], ["N", 0.0301, 0.1109, 0.2725], ["O", 0.5286, 0.3738, 0.8545], ["Hf", 0.2684, 0.1797, 0.995], ["O", 0.07, 0.2485, 0.538], ["Ti", 0.899, 0.8253, 0.757], ["Ti", 0.0121, 0.5443, 0.4367], ["O", 0.3645, 0.4326, 0.4046], ["O", 0.6175, 0.3299, 0.4192], ["O", 0.0258, 0.3941, 0.3499], ["O", 0.1188, 0.6105, 0.0202]]}, "structure_after_r2scan": {"lattice_angstrom": [[11.192, 0.359, -0.123], [0.359, 11.063, -0.086], [-0.123, -0.086, 10.833]], "sites_fractional": [["Hf", 0.5145, 0.7884, 0.5647], ["Hf", 0.9811, 0.078, 0.9391], ["O", 0.8146, 0.9415, 0.3014], ["O", 0.502, 0.953, 0.6836], ["O", 0.8327, 0.2879, 0.254], ["O", 0.645, 0.9754, 0.4959], ["N", 0.1784, 0.3244, 0.0925], ["Ti", 0.9235, 0.3301, 0.8275], ["O", 0.2223, 0.2797, 0.3468], ["Ti", 0.6007, 0.6745, 0.2532], ["Hf", 0.4586, 0.0798, 0.5465], ["O", 0.2426, 0.8235, 0.2374], ["Ti", 0.2076, 0.895, 0.5781], ["Ti", 0.8541, 0.8595, 0.1468], ["Hf", 0.4379, 0.5735, 0.7521], ["Hf", 0.1145, 0.6069, 0.6954], ["O", 0.551, 0.8873, 0.9237], ["O", 0.2493, 0.5337, 0.2767], ["O", 0.0228, 0.7163, 0.8179], ["N", 0.3573, 0.9094, 0.4963], ["O", 0.6352, 0.4626, 0.6567], ["Hf", 0.9469, 0.6051, 0.9513], ["Ti", 0.7982, 0.0148, 0.5531], ["O", 0.9402, 0.938, 0.841], ["Ti", 0.8495, 0.1101, 0.2744], ["O", 0.4724, 0.9184, 0.1751], ["N", 0.2185, 0.9782, 0.7278], ["Ti", 0.5839, 0.1884, 0.0875], ["O", 0.4682, 0.0579, 0.3617], ["O", 0.4112, 0.7607, 0.7274], ["O", 0.0035, 0.1765, 0.7799], ["O", 0.6136, 0.5607, 0.3768], ["O", 0.9437, 0.2515, 0.9962], ["O", 0.8217, 0.7533, 0.0132], ["Hf", 0.527, 0.4948, 0.0342], ["O", 0.0305, 0.654, 0.3335], ["Hf", 0.7793, 0.571, 0.6225], ["Ti", 0.3644, 0.9215, 0.3201], ["O", 0.7674, 0.0982, 0.6962], ["O", 0.6826, 0.7168, 0.5844], ["N", 0.0243, 0.4665, 0.8401], ["N", 0.7599, 0.3276, 0.846], ["Ti", 0.7037, 0.2948, 0.6997], ["Hf", 0.6247, 0.036, 0.7994], ["O", 0.954, 0.6161, 0.5964], ["O", 0.4091, 0.0958, 0.8718], ["O", 0.6527, 0.1107, 0.9604], ["Hf", 0.198, 0.4465, 0.943], ["O", 0.8894, 0.0091, 0.0898], ["O", 0.8994, 0.8851, 0.5953], ["O", 0.666, 0.1129, 0.2187], ["O", 0.3303, 0.8295, 0.9734], ["O", 0.1667, 0.7407, 0.5979], ["Hf", 0.1506, 0.1477, 0.6731], ["O", 0.014, 0.8188, 0.1678], ["Hf", 0.3707, 0.9189, 0.8208], ["Ti", 0.6912, 0.7362, 0.8902], ["O", 0.8581, 0.3492, 0.6423], ["N", 0.1467, 0.0439, 0.0158], ["N", 0.8454, 0.1309, 0.4433], ["Hf", 0.1553, 0.6689, 0.2075], ["O", 0.4649, 0.6191, 0.5626], ["N", 0.3099, 0.198, 0.5913], ["Hf", 0.5291, 0.4523, 0.4965], ["O", 0.687, 0.8037, 0.1949], ["O", 0.4717, 0.6644, 0.151], ["O", 0.6462, 0.3331, 0.077], ["O", 0.5053, 0.4196, 0.2207], ["O", 0.146, 0.4832, 0.5434], ["Hf", 0.3285, 0.3781, 0.2203], ["Ti", 0.1342, 0.1566, 0.3867], ["Hf", 0.6827, 0.4099, 0.2608], ["Ti", 0.2786, 0.3585, 0.5172], ["O", 0.2401, 0.0417, 0.2923], ["N", 0.5552, 0.1877, 0.6811], ["O", 0.6824, 0.5572, 0.1519], ["O", 0.1214, 0.0278, 0.5122], ["N", 0.5521, 0.6449, 0.9182], ["N", 0.3869, 0.4214, 0.6336], ["O", 0.9299, 0.4875, 0.0917], ["O", 0.2651, 0.5629, 0.8058], ["O", 0.3492, 0.4757, 0.0498], ["Hf", 0.0, 0.3358, 0.1557], ["Hf", 0.4064, 0.2808, 0.7593], ["Hf", 0.622, 0.9537, 0.3035], ["Ti", 0.4725, 0.802, 0.0406], ["N", 0.8022, 0.6388, 0.804], ["O", 0.4163, 0.2155, 0.1058], ["O", 0.5276, 0.8017, 0.3711], ["O", 0.8405, 0.4973, 0.4468], ["N", 0.2365, 0.2778, 0.8424], ["O", 0.728, 0.871, 0.7862], ["Hf", 0.8889, 0.3113, 0.4595], ["Hf", 0.1145, 0.9714, 0.1785], ["N", 0.0223, 0.129, 0.2582], ["O", 0.4842, 0.413, 0.8633], ["Hf", 0.2703, 0.1753, 0.9968], ["O", 0.0599, 0.2459, 0.5277], ["Ti", 0.8918, 0.8179, 0.7478], ["Ti", 0.0091, 0.5395, 0.4388], ["O", 0.4027, 0.3638, 0.4062], ["O", 0.6718, 0.3376, 0.4367], ["O", 0.0116, 0.3949, 0.343], ["O", 0.1183, 0.6088, 0.0365]]}, "run_times": ["r²SCAN and HSE06 on the channel's crystal in our DFT code (4 atoms): 11 s on 16 vCPUs (Intel Xeon).", "melt, quench and vibrations of the glass with PET-MAD, 6 runs (104 atoms): 2,170 to 2,314 s each on 4 vCPUs (AMD EPYC).", "r²SCAN relaxation of the glass in our DFT code, 6 runs (104 atoms): 270 to 651 s each on 16 vCPUs (AMD EPYC, Intel Xeon).", "levels of the glass in our DFT code, once with HSE06 and twice with dielectric-dependent PBE0, 6 runs (104 atoms): 491 to 787 s each on 16 vCPUs (AMD EPYC).", "melt and quench of the insulator on the channel with PET-MAD, 10 runs (289 atoms): 822 to 1,958 s each on 16 vCPUs (AMD EPYC, Intel Xeon).", "r²SCAN relaxation of the stack in our DFT code, 10 runs (379 atoms): 500 to 854 s each on 16 vCPUs (AMD EPYC, Intel Xeon)."]}